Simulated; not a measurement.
{"formula": "Y3Rh9GeB2", "space_group": "P-3m1", "property": "orbital make-up of the electronic states", "method": {"name": "r²SCAN, with Löwdin's projections of the states", "program": "our DFT code", "known_error": "In our tests on 61 crystals, our DFT code and VASP agreed within 0.05 eV on a centre and 1 point on a share nine times in ten, but another choice of orbitals often changes a share by 10 to 60% of itself, and typically moves a centre by 0.1 eV, or by 0.3 for an early metal's d and 0.7 for a metal's p."}, "notes": ["Our DFT code projects the states on free atoms' orbitals, made orthogonal by Löwdin's method, and our own script averages over energy, so counts and shares are approximate.", "A shell's centre is the mean energy of the middle 80% of its filled states, over all its element's atoms, and its marks are the means around their 10% and 90% points. Its count includes its share of the bonds, so a formally empty shell has one too.", "Energies are from the Fermi level, and states are counted down to −12 eV, or −17 for Y 4d, Ge 4s, Ge 4p and B 2p. A shell may have gaps between its marks, so its centre is a mean and needn't be a level. Weight in a distant band can pull a mark far out, and the centre too.", "Densities of states are of both spins, and are converged to about 5%, except beside narrow peaks and in dips. Those at the Fermi level are averaged over about 0.1 eV, so beside a steep edge they take in its tail.", "The rest of the states lies in shells that aren't named, such as most elements' outer s, or in no orbital, as between the atoms. Most metals' empty p shells aren't projected on, so their neighbours' counts and shares take in part of that weight.", "The d shell of Y is wide enough to take in part of the neighbours' states, so its weight in the filled states and at the Fermi level can be too high."], "caution": "The crystal's structure or ground state is in some doubt; see the notes after the results.", "values": {"filled_shells": {"Y 4d": {"electrons_per_atom": 1.8, "centre_eV": -2.49, "lower_mark_eV": -4.6, "upper_mark_eV": -0.8}, "Rh 4d": {"electrons_per_atom": 8.3, "centre_eV": -2.43, "lower_mark_eV": -4.8, "upper_mark_eV": -0.8}, "Ge 4s": {"electrons_per_atom": 1.3, "centre_eV": -9.87, "lower_mark_eV": -10.7, "upper_mark_eV": -5.6}, "Ge 4p": {"electrons_per_atom": 2.7, "centre_eV": -4.02, "lower_mark_eV": -5.8, "upper_mark_eV": -1.4}, "B 2p": {"electrons_per_atom": 2.4, "centre_eV": -4.56, "lower_mark_eV": -6.1, "upper_mark_eV": -1.5}}, "states_at_the_fermi_level_per_eV_per_atom": 0.55, "mean_states_per_eV_per_atom_in_ranges_from_the_fermi_level": {"−1.5 to 0 eV": 1.11, "−0.3 to 0 eV": 0.71, "0 to 0.3 eV": 0.4, "0 to 1.5 eV": 0.36}, "shares_at_the_fermi_level_percent": {"Rh 4d": 93, "Y 4d": 2, "the rest": 4}, "states_at_the_fermi_level_per_eV_per_atom_of_its_element": {"Y 4d": 0.06, "Rh 4d": 0.85, "Ge 4s": 0.001, "Ge 4p": 0.02, "B 2p": 0.019}}, "structure": {"cell": {"a": 6.045, "c": 7.483}, "sites": [["Y", "1a", 0, 0, 0], ["Y", "2d", "1/3", "2/3", 0.3357], ["Rh", "3e", 0.5, 0, 0], ["Rh", "6i", 0.1773, 0.8227, 0.6866], ["Ge", "1b", 0, 0, 0.5], ["B", "2d", "1/3", "2/3", 0.854]], "relaxed_in": "r²SCAN", "starting_structure": "a calculated one from the Alexandria database"}, "ground_state": {"method": "r²SCAN", "program": "our DFT code", "energy_above_hull_meV_per_atom": 96, "magnetic_order": "ferromagnetic", "kind_of_order_is_decided_in_this_method": false}, "notes_on_the_results": {"notes": ["Within 1.5 eV of the Fermi level the density of states, per eV and atom and averaged over about 0.1 eV, is highest (1.98) at −1.35 eV. Within 1.5 eV of the Fermi level it is lowest (0.040) at +0.50 eV.", "The remaining notes are on the crystal's structure and ground state.", "The magnetic order is undecided, since the lowest states are too close to rank with confidence. DFT often gives a metal weak moments that the real one lacks, so this one's may not be real."]}, "run_times": {"this_property": ["Our DFT code, r²SCAN single point with density of states (15 atoms, 245 k-points, 1,521-point k-mesh for the density of states, spin-polarised): 1.7 min on 16 vCPUs (Intel Xeon)."]}}